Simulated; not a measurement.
{"formula": "Ga4SnS7", "space_group": "Pc", "property": "point defect", "of": {"defect": "interstitial S"}, "method": {"name": "HSE06 supercell at one k-point, with the atoms held where r²SCAN left them after a search in PBEsol, and corrected for its size", "program": "VASP 6.6.1, with our DFT code for the band gap and the permittivities, and pydefect 0.10.1 for the correction", "known_error": "This sort of defect wasn't checked systematically, but donors' levels deeper than 0.1 eV were 0.3 eV from measured ones on average, and anion vacancies' 0.5 eV; it binds localised holes less deeply than our study in r²SCAN, by up to 2 eV in the widest gaps."}, "notes": ["Charges from +2 to −2 were calculated, in a supercell of 48 atoms whose images lie 9.7 Å apart. There, at one mean-value k-point, away from Γ, VASP relaxed 16 defect structures with PBEsol, and then, with r²SCAN, the best at each charge that the defect held. A relaxation stops, often at its first step in the second functional, once it is predicted to gain under 4 meV more in the first or 8 meV in the second, and that gain is counted. One that runs out of steps may have up to 50 meV left. The size correction (after Kumagai and Oba) uses a static permittivity of 8 to 21 by axis.", "VASP then ran HSE06 on six of the defect's structures and on the perfect cell, with the atoms held. Those are the states that were stable in r²SCAN or might become so, and the hybrid hasn't tested any other charge. The valence-band top is the perfect cell's highest level, moved by r²SCAN's step from its k-point to the true top, and the gap of 3.2 eV is HSE06's by our DFT code. These values leave out spin–orbit coupling, which hardly changes the ground state's gap.", "Only its likeliest places were calculated, so a lower one may have been missed. Only the nearest neighbours are listed, so longer bonds may be left out.", "The remaining notes are on the crystal's structure and ground state.", "The gap in r²SCAN is typically 20 to 30% too narrow, by our tests."], "caution": "Some of these results are doubtful; see the notes after them.", "values": {"host_band_gap_eV": 3.24, "stable_charges": [2, 0, -2], "transition_levels": [{"charges": "+2/0", "above_valence_band_eV": 1.08, "below_conduction_band_eV": 2.16}, {"charges": "0/-2", "above_valence_band_eV": 2.27, "below_conduction_band_eV": 0.97}]}, "structure": {"cell": {"a": 7.31, "b": 6.42, "c": 12.515, "beta": 106.36}, "sites": [["Ga", "2a", 0, 0.0605, 0], ["Ga", "2a", 0.2491, 0.4251, 0.508], ["Ga", "2a", 0.3703, 0.2469, 0.2424], ["Ga", "2a", 0.5044, 0.0726, 0.0022], ["Sn", "2a", 0.8489, 0.3677, 0.1984], ["S", "2a", 0.0916, 0.0642, 0.1915], ["S", "2a", 0.2163, 0.2435, 0.9294], ["S", "2a", 0.3629, 0.4198, 0.6924], ["S", "2a", 0.4771, 0.2628, 0.4367], ["S", "2a", 0.6029, 0.0608, 0.1935], ["S", "2a", 0.7325, 0.2586, 0.9565], ["S", "2a", 0.9626, 0.2702, 0.4358]], "relaxed_in": "r²SCAN", "starting_structure": "a measured one from the Crystallography Open Database"}, "ground_state": {"method": "r²SCAN", "program": "our DFT code", "energy_above_hull_meV_per_atom": 0, "magnetic_order": "none"}, "notes_on_the_results": {"notes": ["As the Fermi level rises through the gap, the defect's charge goes from +2 to 0, then −2. (+2/0) lies 1.08 eV above the valence-band top and 2.16 eV below the conduction-band bottom. It takes more than one electron at once (negative U), and there the charge +1 lies 0.13 eV higher. (0/−2) lies 2.27 eV above the valence-band top and 0.97 eV below the conduction-band bottom. It takes more than one electron at once (negative U), and there the charge −1 lies 0.19 eV higher.", "Counting from the valence-band top, the study from r²SCAN's energies, in the same gap, has (+2/0) at 1.05 eV; (0/−1) at 2.13 eV; (−1/−2) at 2.22 eV. That study's energy at a charge of −1 isn't plain r²SCAN's, whose self-interaction tends to spread a carrier. The trapped hole's energy is taken from its orbital, as calculated in the same structure without that carrier.", "At a charge of −2, it has 2 Ga at 2.33 to 2.37 Å and 1 Sn at 2.54 Å, and one S atom has moved 1.2 Å away from it. At a charge of 0, it has 1 S at 2.07 Å and 1 Ga at 2.24 Å, and one S atom has moved 0.9 Å away from it. At a charge of +2, it has 1 S at 2.04 Å and 1 Sn at 2.45 Å, and one S atom has moved 1.2 Å towards it.", "With self-interaction taken out, the study in r²SCAN traps a hole 2.22 eV from the valence-band top, at a charge of −1. Methods can differ by half an eV or more on such a carrier, even on one structure.", "HSE06 often makes so wide a gap too narrow, by a few tenths of an eV or, in the widest, by over 2 eV, so levels may lie further from one edge or both than is given, and one just inside the true gap may be missed."]}, "run_times": {"this_property": ["Our DFT code, r²SCAN single point (24 atoms, 24 k-points): 23 s on 4 vCPUs (AMD EPYC).", "Our DFT code, HSE06 single point with band energies (24 atoms, 24 k-points, bands at 2 k-points): 3.1 min on 32 vCPUs (AMD EPYC).", "Our DFT code, r²SCAN single point with band energies (24 atoms, 36 k-points, bands at 4 k-points): 13 s on 16 vCPUs (AMD EPYC).", "Our DFT code, r²SCAN DFPT Γ-point phonons, permittivity and Born charges with their ground state (24 atoms, 36 k-points, further k-points of its own for the field's response): 2.8 min on 16 vCPUs (AMD EPYC).", "pydefect, finite-size charge corrections, 30 runs: 2 to 4 s each on 4 vCPUs, summing to 75 s.", "Its runs, timed or not, include those on the perfect crystal, and the semilocal search for the defect's structures."]}}